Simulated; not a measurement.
{"formula": "SrFe12O19", "space_group": "P6_3/mmc", "property": "relaxed structure and ground state", "method": {"name": "PBE+U (U = 3.5 eV on Fe)", "program": "dft", "in_general": "The crystal is relaxed with density functional theory in a plane-wave PAW code, using PBE+U, with spin. That is PBE, a GGA functional, with Dudarev's U of 2.4 eV on V, 2.8 eV on Cr, 3.9 eV on Mn, 3.5 eV on Fe, 3.32 eV on Co, 6.2 eV on Ni, 4.38 eV on Mo and 6.2 eV on W. DFT starts from a learned potential's guess (PET-MAD or PET-OMat) where that lies near the starting structure, and from the starting structure too where the guess goes far. A few collinear magnetic orders are tried wherever a moment survives, and the relaxation keeps the starting symmetry unless such an order, or an order of the orbitals, lowers it. All this is at 0 K, for perfectly ordered crystals, without zero-point energy, spin–orbit coupling or long-range dispersion forces. Each U acts on the metal's d orbitals, made orthogonal to its neighbours' orbitals. The values are those that Wang et al. use (2021, Sci. Rep. 11, 15496), but we refitted V's, Cr's and Fe's to measured enthalpies, since theirs act on other orbitals and are too strong on these. With a U the d electrons can settle in several states. So where a magnetic ion's electrons have a choice of orbitals, or a magnet has little or no gap, the DFT code searches for the lowest state within the cell. Where its orbitals have less symmetry than the crystal, the atoms are free to follow.", "caveats": ["The reference energies of O₂, F₂, Cl₂ and each metal with a U, and most values of U, were fitted to measured formation enthalpies, which may have included this crystal's."]}, "values": {"volume_Å3_per_atom": 11.19, "density_g_per_cm3": 4.92, "formation_energy_eV_per_atom": -1.755, "band_gap_eV": 1.29, "least_direct_gap_eV": 1.67, "magnetic_order": "ferrimagnetic", "net_spin_moment_μB_per_formula_unit": 20.0, "largest_atomic_spin_moment_μB": 3.87}, "structure": {"cell": {"a": 5.957, "c": 23.311}, "sites": [["Sr", "2c", "1/3", "2/3", 0.25], ["Fe", "2a", 0, 0, 0], ["Fe", "2b", 0, 0, 0.25], ["Fe", "4f", "1/3", "2/3", 0.5267], ["Fe", "4f", "1/3", "2/3", 0.6907], ["Fe", "12k", 0.1689, 0.3378, 0.1092], ["O", "4e", 0, 0, 0.1517], ["O", "4f", "1/3", "2/3", 0.0555], ["O", "6h", 0.8184, 0.6368, 0.25], ["O", "12k", 0.1575, 0.315, 0.5524], ["O", "12k", 0.4955, 0.991, 0.1516]], "relaxed_in": "PBE+U (U = 3.5 eV on Fe)", "starting_structure": "a measured one from the Crystallography Open Database", "before_relaxation": {"space_group": "P6_3/mmc", "cell": {"a": 5.886, "c": 23.054}, "sites": [["Sr", "2c", "1/3", "2/3", 0.25], ["Fe", "2a", 0, 0, 0], ["Fe", "2b", 0, 0, 0.25], ["Fe", "4f", "1/3", "2/3", 0.5258], ["Fe", "4f", "1/3", "2/3", 0.6902], ["Fe", "12k", 0.1674, 0.3348, 0.1091], ["O", "4e", 0, 0, 0.1527], ["O", "4f", "1/3", "2/3", 0.0602], ["O", "6h", 0.8185, 0.637, 0.25], ["O", "12k", 0.1596, 0.3192, 0.5553], ["O", "12k", 0.4871, 0.9742, 0.1533]]}}, "measured": ["Measured at 293 K: a = 5.886 Å and c = 23.054 Å (Lepoittevin, Journal of Solid State Chemistry, 2016; COD 1561394). The relaxed volume is 3.6% larger. In the measured cell, the relaxed fractional coordinates put every atom within 0.11 Å of its measured place."], "notes_on_the_results": {"notes": ["Relaxed SrFe₁₂O₁₉: space group P6_3/mmc, 64 atoms in the primitive cell, 11.19 Å³ per atom, 4.92 g/cm³", "Neighbours: Sr has 12 O (6 at 2.84 and 6 at 2.98 Å) [SrO₁₂ anticuboctahedron]. Fe1, Fe4 and Fe5 have 6 O at 1.95 to 2.14 Å [FeO₆ octahedron, angles 81 to 101°]. Fe2 has 5 O (3 at 1.87 and 2 at 2.29 Å) [distorted FeO₅ trigonal bipyramid]. Fe3 has 4 O (3 at 1.91 and 1 at 1.92 Å) [FeO₄ tetrahedron]. O1 has 4 Fe (3 at 2.00 and 1 at 2.29 Å). O2 and O4 have 4 Fe at 1.91 to 2.14 Å. O3 has 3 Fe (1 at 1.87 and 2 at 2.09 Å) and 2 Sr at 2.98 Å. O5 has 3 Fe (2 at 1.95 and 1 at 1.99 Å) and 1 Sr at 2.84 Å. The shortest Fe–Fe distance is 2.76 Å and Sr–Fe 3.44 Å.", "Formation energy: −1.755 eV per atom, from fcc Sr (space group Fm-3m), Fe's fitted energy and O₂'s fitted energy.", "Magnetism: ferrimagnetic, with a net moment of 20.00 μB per formula unit (μ₀M = 0.651 T). Spins are parallel out to 3.09 Å, and opposed in all of the Fe1–Fe3 pairs at 3.50 Å and in all of the Fe4–Fe5 pairs at 3.53 Å. The moments within atomic spheres, whose radii are about 0.4 of each atom's shortest bond and so grow with it, are Fe1 3.87, Fe2 3.61, Fe3 −3.63, Fe4 −3.78, Fe5 3.80, O1 0.37, O2 0.10, O3 0.03, O4 0.09, O5 0.19 μB.", "This is the lowest state found from 85 collinear starts. On the structure relaxed from parallel spins, rougher runs with fewer k-points give the states these energies in meV per Fe, by the share of pairs that are opposed: this order (none of Fe4–Fe4 at 2.78 Å, none of Fe1–Fe5 at 3.11 Å, all of Fe1–Fe3 at 3.53 Å, all of Fe4–Fe5 at 3.56 Å and all of Fe2–Fe4 at 3.74 Å), −270; all of Fe4–Fe4 at 2.78 Å, none of Fe1–Fe5 at 3.11 Å, all of Fe1–Fe3 at 3.53 Å, all of Fe4–Fe5 at 3.56 Å and half of Fe2–Fe4 at 3.74 Å, −251; half of Fe4–Fe4 at 2.78 Å, 1/4 of Fe1–Fe5 at 3.11 Å, all of Fe1–Fe3 at 3.53 Å, all of Fe4–Fe5 at 3.56 Å and 3/4 of Fe2–Fe4 at 3.74 Å, −241; parallel, 0. With each relaxed and with the full k-points, this state lies 282 meV per Fe below parallel spins. The list leaves out further states, from −236 up.", "Occupations of the d shells' natural orbitals, out of 1 for each spin, with U = 3.5 eV on Fe: Fe1, majority 1.00 × 3, 0.99 × 2 and minority 0.30 × 2, 0.09 × 3; Fe2, majority 1.00 × 2, 0.99 × 3 and minority 0.26 × 2, 0.19, 0.14 × 2; Fe3, majority 0.99 × 5 and minority 0.23 × 3, 0.15 × 2; Fe4, majority 1.00, 0.99 × 2, 0.98 × 2 and minority 0.29 × 2, 0.11 × 3. Other sites are left out.", "Band gap (PBE+U): 1.29 eV, from the top of the valence bands at a point near k = (0.07, 0, 0) in the majority spin to the bottom of the conduction bands at Γ in the other. At their nearest, the two edges' k-points lie 0.08 Å⁻¹ apart. The least direct gap within one spin is 1.67 eV, at a point near k = (0.07, 0, 0). Here k is in the reciprocal axes of the conventional cell."]}, "run_times": {"this_calculation": ["The learned potential PET-OMat, first guess at the structure, which DFT may not use (64 atoms): 16 s on 4 vCPUs (Intel Xeon).", "PBE+U single point, 3 runs (64 atoms): from 28 s to 40 s (both of those: 16 k-points, spin-polarised) on 4 vCPUs (AMD EPYC), summing to 1.7 min.", "PBE+U single point, 86 runs (spin-polarised): from 17 s to 2.0 min (both of those: 64 atoms, 32 k-points, light settings) on 16 vCPUs, summing to 56 min.", "PBE+U search for the lowest filling of the orbitals (64 atoms, 9 k-points, spin-polarised, light settings): 3.2 min on 4 vCPUs (AMD EPYC).", "PBE+U relaxation, 3 runs (64 atoms, spin-polarised): from 30 s (16 k-points, 7 steps) to 86 s (50 k-points, 6 steps) on 16 vCPUs, summing to 2.9 min.", "PBE+U single point (64 atoms, 16 k-points, spin-polarised): 3.6 min on 4 vCPUs (AMD EPYC).", "PBE+U single point with band energies, 3 runs (64 atoms, 98 k-points, spin-polarised): from 67 s (bands at 14 k-points) to 70 s (bands at 3 k-points) on 16 vCPUs (AMD EPYC), summing to 3.5 min.", "Together these used 17 vCPU-hours."]}}